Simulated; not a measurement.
{"formula": "Ti3SiO", "space_group": "Cmcm", "property": "surface energy and work function", "of": {"face": "(1 3 0)", "termination": "Si, with Ti at 0.17 Å beneath it as cut"}, "method": {"name": "r²SCAN on a slab", "program": "dft", "known_error": "In our r²SCAN tests, work functions were 0.2 eV too low on average and up to 0.7 (37 faces of 16 crystals), and five elements' mean surface energies within 21% of measurement; compounds' are untested."}, "notes": ["The surface stress is rough: in our test on one face of a metal, it went from 0.8 to 1.9 N/m with the mesh and the thickness.", "The cut breaks 32.3 Ti–Ti (2.92 to 3.15 Å), 10.8 Ti–Si (2.53 to 2.56 Å) and 7.2 Ti–O (2.17 Å) bonds per nm², for the two new faces together.", "The slab is bare and stoichiometric. A learned potential (PET-OMat) chose its cut and starting positions, from which r²SCAN relaxed it. A reconstruction may have been missed, and no other thickness was tried."], "structure": {"cell": {"a": 3.15, "b": 10.365, "c": 7.94}, "sites": [["Ti", "4c", 0, 0.05, 0.25], ["Ti", "8f", 0, 0.3618, 0.0512], ["Si", "4c", 0, 0.7412, 0.25], ["O", "4a", 0, 0, 0]], "relaxed_in": "r²SCAN", "starting_structure": "a calculated one from the Alexandria database", "slab": {"atoms": 50, "thickness_A": 11.6, "surface_cell": {"a": 7.01, "b": 7.94, "gamma": 90.0}}}, "values": {"surface_energy_J_per_m2": 1.58, "work_function_eV": 3.89, "tensile_surface_stress_averaged_over_directions_N_per_m": 2.4, "outer_atoms_move_out_from_slab_middle_A": {"Si": 0.15}}, "ground_state": {"method": "r²SCAN", "program": "dft", "energy_above_hull_meV_per_atom": 0, "magnetic_order": "none"}, "run_times": {"this_property": ["The learned potential PET-OMat, first guess at the structure, which DFT may not use (10 atoms): 15 s on 4 vCPUs (AMD EPYC).", "The learned potential PET-OMat, screening and relaxations of candidate slabs, 3 runs (at most 112 atoms): from 41 s (1 face) to 3.6 min (13 faces) on 16 vCPUs (AMD EPYC), summing to 5.8 min.", "r²SCAN relaxation in a fixed cell, 2 runs (30 k-points, cell with vacuum, 5 steps): 45 s (50 atoms) and 93 s (60 atoms) on 16 vCPUs.", "r²SCAN single point, 3 runs: from 67 s (20 atoms, 819 k-points) to 2.2 min (50 atoms, 56 k-points, cell with vacuum) on 4 vCPUs (Intel Xeon), summing to 4.6 min.", "r²SCAN single point (60 atoms, 63 k-points, cell with vacuum): 76 s on 16 vCPUs (AMD EPYC).", "r²SCAN relaxation in a fixed cell, 2 runs (cell with vacuum, 5 steps): 49 s (30 atoms, 60 k-points) and 56 s (20 atoms, 84 k-points) on 16 vCPUs.", "r²SCAN single point, 4 runs: from 15 s (10 atoms, 1,638 k-points) to 46 s (30 atoms, 126 k-points, cell with vacuum) on 16 vCPUs (AMD EPYC), summing to 2.1 min.", "Together these used 3.9 vCPU-hours.", "These runs were for 4 cuts of its faces together."]}}